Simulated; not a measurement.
{"formula": "HfTaGa", "space_group": "Fmmm", "property": "orbital make-up of the electronic states", "method": {"name": "r²SCAN, with Löwdin's projections of the states", "program": "our DFT code", "known_error": "In our tests on 61 crystals, our DFT code and VASP agreed within 0.05 eV on a centre and 1 point on a share nine times in ten, but another choice of orbitals often changes a share by 10 to 60% of itself, and typically moves a centre by 0.1 eV, or by 0.3 for an early metal's d and 0.7 for a metal's p."}, "notes": ["Our DFT code projects the states on free atoms' orbitals, made orthogonal by Löwdin's method, and our own script averages over energy, so counts and shares are approximate.", "A shell's centre is the mean energy of the middle 80% of its filled states, over all its element's atoms, and its marks are the means around their 10% and 90% points. Its count includes its share of the bonds, so a formally empty shell has one too.", "Energies are from the Fermi level, and states are counted down to −17 eV. A shell may have gaps between its marks, so its centre is a mean and needn't be a level. Weight in a distant band can pull a mark far out, and the centre too.", "Densities of states are of both spins, and are converged to about 5%, except beside narrow peaks and in dips. Those at the Fermi level are averaged over about 0.1 eV, so beside a steep edge they take in its tail.", "The rest of the states lies in shells that aren't named, such as most elements' outer s, or in no orbital, as between the atoms. Most metals' empty p shells aren't projected on, so their neighbours' counts and shares take in part of that weight.", "These states are calculated without spin–orbit coupling, which would split Hf 5d and Ta 5d."], "structure": {"cell": {"a": 5.169, "b": 9.023, "c": 9.236}, "sites": [["Hf", "8h", 0, 0.1567, 0], ["Ta", "8i", 0, 0, 0.3487], ["Ga", "8f", 0.25, 0.25, 0.25]], "relaxed_in": "r²SCAN", "starting_structure": "a calculated one from the Open Quantum Materials Database"}, "values": {"filled_shells": {"Hf 5d": {"electrons_per_atom": 3.1, "centre_eV": -1.72, "lower_mark_eV": -5.0, "upper_mark_eV": -0.5}, "Ta 5d": {"electrons_per_atom": 3.9, "centre_eV": -1.6, "lower_mark_eV": -4.3, "upper_mark_eV": -0.5}, "Ga 4s": {"electrons_per_atom": 1.0, "centre_eV": -7.02, "lower_mark_eV": -9.3, "upper_mark_eV": -2.6}, "Ga 4p": {"electrons_per_atom": 2.5, "centre_eV": -2.85, "lower_mark_eV": -6.7, "upper_mark_eV": -0.8}}, "states_at_the_fermi_level_per_eV_per_atom": 0.3, "mean_states_per_eV_per_atom_in_ranges_from_the_fermi_level": {"−1.5 to 0 eV": 1.13, "−0.3 to 0 eV": 0.46, "0 to 0.3 eV": 0.24, "0 to 1.5 eV": 0.46}, "shares_at_the_fermi_level_percent": {"Ta 5d": 52, "Hf 5d": 34, "Ga 4p": 9, "the rest": 6}, "states_at_the_fermi_level_per_eV_per_atom_of_its_element": {"Hf 5d": 0.3, "Ta 5d": 0.46, "Ga 4s": 0.004, "Ga 4p": 0.079}}, "ground_state": {"method": "r²SCAN", "program": "our DFT code", "energy_above_hull_meV_per_atom": 28, "magnetic_order": "none"}, "notes_on_the_results": {"notes": ["Within 1.5 eV of the Fermi level the density of states, per eV and atom and averaged over about 0.1 eV, is highest (1.79) at −1.05 eV. It stays above half of that from −1.73 to −0.68 eV, which reaches beyond those 1.5 eV. Within 1.5 eV of the Fermi level it is lowest (0.23) at +0.15 eV."]}, "run_times": {"this_property": ["Our DFT code, r²SCAN single point with density of states (6 atoms, 9×9×9 k-mesh, 16×16×16 k-mesh for the density of states): 29 s on 16 vCPUs (AMD EPYC)."]}}